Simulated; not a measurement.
{"formula": "Cs2RbGaF6", "space_group": "Fm-3m", "property": "Bader charges", "method": {"name": "r²SCAN, with Bader's analysis of the density", "program": "our DFT code", "known_error": "In our tests on over 100 crystals, our DFT code's and VASP's mean charges of an element differed by 0.01 e in the median, and by about 0.3 e at most, in perchlorates, where our DFT code's match a calculation with all the electrons."}, "notes": ["A Bader charge is not an oxidation state: in a salt it's usually smaller, and in an alloy it also counts how the atoms share the space.", "Our own script averages the atoms' charges, and gives any maximum of the density on a bond between two like atoms of a non-metal or metalloid to those atoms.", "The remaining notes are on the crystal's structure and ground state.", "The gap of a halide in r²SCAN is typically 25 to 35% too narrow, by our tests."], "structure": {"cell": {"a": 9.154}, "sites": [["Cs", "8c", 0.25, 0.25, 0.25], ["Rb", "4a", 0, 0, 0], ["Ga", "4b", 0.5, 0.5, 0.5], ["F", "24e", 0.2922, 0, 0]], "relaxed_in": "r²SCAN", "starting_structure": "a calculated one from the Materials Project"}, "values": {"mean_charges_e": {"Cs": 0.92, "Rb": 0.9, "Ga": 2.18, "F": -0.82}, "mean_basin_volumes_Å3": {"Cs": 34.8, "Rb": 23.2, "Ga": 6.5, "F": 15.4}}, "ground_state": {"method": "r²SCAN", "program": "our DFT code", "energy_above_hull_meV_per_atom": 0, "magnetic_order": "none"}, "run_times": {"this_property": ["Our DFT code, r²SCAN single point with Bader charges (10 atoms, 6×6×6 k-mesh): 9 s on 4 vCPUs (Intel Xeon)."]}}